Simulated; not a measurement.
{"formula": "HgCd2Te2Se", "space_group": "Cmc2_1", "property": "point defect", "of": {"defect": "interstitial H"}, "method": {"name": "HSE06 supercell at one k-point, with the atoms held where r²SCAN+rVV10 left them after a search in PBEsol, and corrected for its size", "program": "VASP 6.6.1, with our DFT code for the band gap and the permittivities, and pydefect 0.10.1 for the correction", "known_error": "Hydrogen's levels were 0.09 eV from measured ones on average in eight semiconductors."}, "notes": ["Charges from +1 to −1 were calculated, in a supercell of 48 atoms whose images lie 10.8 Å apart. There, at one mean-value k-point, away from Γ, VASP relaxed eleven defect structures with PBEsol, and then, with r²SCAN+rVV10, the best at each charge that the defect held. A relaxation stops, often at its first step in the second functional, once it is predicted to gain under 4 meV more in the first or 8 meV in the second, and that gain is counted. One that runs out of steps may have up to 50 meV left. The size correction (after Kumagai and Oba) uses a static permittivity of 12.6 to 13.7 by axis.", "Only its likeliest places were calculated, so a lower one may have been missed. Only the nearest neighbours are listed, so longer bonds may be left out.", "A shallow level's depth isn't the hybrid's own, since the model takes its mass and permittivity from the study in r²SCAN.", "The remaining notes are on the crystal's structure and ground state.", "Without spin–orbit coupling, a narrow gap in r²SCAN+rVV10 of a compound of Sb, Te, Hg or Tl can be too wide as well as too narrow.", "With spin–orbit coupling a gap in r²SCAN+rVV10 is usually too narrow, so it needn't be nearer the real one than the gap without."], "caution": "Some of these results are doubtful; see the notes after them.", "values": {"host_band_gap_eV": 1.01, "stable_charges": [1, 0], "transition_levels": [{"charges": "+1/0", "above_valence_band_eV": 1.01, "below_conduction_band_eV": 0.0, "kind": "shallow donor"}]}, "structure": {"cell": {"a": 13.528, "b": 7.801, "c": 7.404}, "sites": [["Hg", "4a", 0, 0.1631, 0], ["Cd", "8b", 0.158, 0.3232, 0.4751], ["Te", "8b", 0.1656, 0.3336, 0.8561], ["Se", "4a", 0, 0.1575, 0.361]], "relaxed_in": "r²SCAN+rVV10", "starting_structure": "a calculated one from the Alexandria database"}, "ground_state": {"method": "r²SCAN+rVV10", "program": "our DFT code", "energy_above_hull_meV_per_atom": 35, "magnetic_order": "none"}, "notes_on_the_results": {"notes": ["VASP then ran HSE06 on three of the defect's structures and on the perfect cell, with the atoms held. Those are the states that were stable in r²SCAN or might become so, and the hybrid hasn't tested any other charge. The valence-band top is the perfect cell's highest level, moved by r²SCAN's step from its k-point to the true top, and the gap of 1.0 eV is HSE06's by our DFT code. These values leave out spin–orbit coupling, which narrows the ground state's gap by 0.19 eV.", "As the Fermi level rises through the gap, the defect's charge goes from +1 to 0. (+1/0) is shallow: no deeper state of its electron was found, and a hydrogen-like model with a calculated band mass of 0.082 free-electron masses binds it by under 0.01 eV. No negative state was found to be stable in the gap (though the crossing (+1/−1) lies only 0.32 eV inside the conduction band).", "Counting from the valence-band top, the study from r²SCAN+rVV10's energies, in the same gap, has (+1/0) shallow, under 0.01 eV from the conduction-band bottom by a hydrogen-like model.", "At a charge of +1, it has 1 Se at 1.46 Å, and one Hg atom has moved 0.8 Å away from it.", "In HSE06 some of the charge is in a band at a charge of 0, so that state is left out.", "These further numbers aren't settled. A state at a charge of 0 isn't counted, since some of the charge is in a band. If it is counted, then by HSE06's own states, at +1, 0 and −1, (+1/0) lies 0.92 eV inside the conduction band. The energy of so spread an electron depends on the cell. At its one k-point, the perfect crystal's lowest empty level lies 1.16 eV above the conduction-band bottom, and the electron gains up to 0.08 eV by exchange with itself."]}, "run_times": {"this_property": ["Our DFT code, r²SCAN single point, 2 runs (12 atoms): 14 s (3×3×3 k-mesh) and 35 s (5×5×5 k-mesh) on 4 vCPUs (AMD EPYC).", "Our DFT code, r²SCAN single point with band energies (12 atoms, 72 k-points, bands at 76 k-points): 23 s on 16 vCPUs (AMD EPYC).", "Our DFT code, r²SCAN single point with band energies (12 atoms, 72 k-points, bands at 4 k-points): 23 s on 4 vCPUs (AMD EPYC).", "Our DFT code, HSE06 single point (12 atoms, 36 k-points): 2.3 min on 16 vCPUs (AMD EPYC).", "Our DFT code, r²SCAN single point with band energies (12 atoms, 60 k-points, bands at 4 k-points): 24 s on 4 vCPUs (AMD EPYC).", "Our DFT code, r²SCAN DFPT Γ-point phonons, permittivity and Born charges with their ground state (12 atoms, 5×5×5 k-mesh, further k-points of its own for the field's response): 3.7 min on 16 vCPUs (AMD EPYC).", "pydefect, finite-size charge corrections, 14 runs: 2 to 5 s each on 4 vCPUs (AMD EPYC), summing to 31 s.", "Its runs, timed or not, include those on the perfect crystal, and the semilocal search for the defect's structures."]}}